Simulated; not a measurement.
{"formula": "Ra3Ga2Ge4O14", "space_group": "P321", "property": "electric field gradients and quadrupole couplings", "method": {"name": "r²SCAN", "program": "dft", "known_error": "In our tests on 74 crystals, 83 quadrupole couplings of various elements lay typically 10% from the measured ones, and within 25% four times in five, though small ones can be far off."}, "notes": ["The gradients are for atoms at rest. Vzz is the tensor's principal value of largest size. A coupling is the size of eQVzz/h, for the isotope's tabulated quadrupole moment Q (Stone, IAEA, INDC(NDS)-0833, 2021). A site's number counts its element's sites in the structure's order.", "We haven't compared a gradient at Ra with measurement, so the known error doesn't cover it.", "The values leave out spin–orbit coupling.", "The remaining notes are on the crystal's structure and ground state.", "Nearly all the compounds of Ra from which the hull is built are copies of like elements' compounds, so a missing competing phase is likelier than usual.", "The gap in r²SCAN is typically 20 to 30% too narrow, by our tests.", "With spin–orbit coupling a gap in r²SCAN is usually too narrow, so it needn't be nearer the real one than the gap without."], "caution": "Some of these results are doubtful; see the notes after them.", "structure": {"cell": {"a": 8.75, "c": 5.043}, "sites": [["Ra", "3e", 0.4272, 0, 0], ["Ga", "2d", "1/3", "2/3", 0.5071], ["Ge", "1a", 0, 0, 0], ["Ge", "3f", 0.7552, 0, 0.5], ["O", "2d", "1/3", "2/3", 0.8567], ["O", "6g", 0.1, 0.8983, 0.7718], ["O", "6g", 0.1671, 0.7197, 0.3652]], "relaxed_in": "r²SCAN", "starting_structure": "a guess, made by putting other elements into another crystal's structure, with its cell estimated from like compounds, by learned potentials and a fit to DFT's volumes"}, "values": {"sites": {"Ra": {"Vzz_1e21_V_per_m2": -39.4, "asymmetry": 0.93}, "Ga": {"Vzz_1e21_V_per_m2": -7.06, "asymmetry": 0.0, "Vzz_axis": "along c (towards a neighbouring O)", "isotope": "69Ga", "quadrupole_coupling_size_MHz": 29.2, "highest_NQR_line_MHz": 14.6}, "Ge1": {"Vzz_1e21_V_per_m2": -3.01, "asymmetry": 0.0, "isotope": "73Ge", "quadrupole_coupling_size_MHz": 14.3, "highest_NQR_line_MHz": 2.38}, "Ge2": {"Vzz_1e21_V_per_m2": -4.31, "asymmetry": 0.06, "isotope": "73Ge", "quadrupole_coupling_size_MHz": 20.4, "highest_NQR_line_MHz": 3.41}, "O1": {"Vzz_1e21_V_per_m2": 7.92, "asymmetry": 0.0, "isotope": "17O", "quadrupole_coupling_size_MHz": 4.9, "highest_NQR_line_MHz": 1.47}, "O2": {"Vzz_1e21_V_per_m2": 12.0, "asymmetry": 0.45, "isotope": "17O", "quadrupole_coupling_size_MHz": 7.44, "highest_NQR_line_MHz": 2.15}, "O3": {"Vzz_1e21_V_per_m2": 10.7, "asymmetry": 0.18, "isotope": "17O", "quadrupole_coupling_size_MHz": 6.63, "highest_NQR_line_MHz": 1.98}}}, "ground_state": {"method": "r²SCAN", "program": "dft", "energy_above_hull_meV_per_atom": 31, "magnetic_order": "none"}, "notes_on_the_results": {"notes": ["By Löwdin's projections, Ga's p orbital along the axis of Vzz holds 0.45 electrons, and the two across it 0.44 each on average. These counts move charge from anions to cations, so they compare only between sites with like neighbours, and to about 0.03 electron. In our tests an imbalance of under 0.2 electron followed the gradient poorly.", "Where the asymmetry is near 1, Vzz's sign and axis say little."]}, "run_times": {"this_property": ["r²SCAN single point with electric field gradients (23 atoms, 144 k-points): 1.8 min on 4 vCPUs (Intel Xeon).", "r²SCAN single point (23 atoms, 144 k-points): 1.7 min on 4 vCPUs (Intel Xeon).", "Together these used 14 vCPU-minutes."]}}